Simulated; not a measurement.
{"formula": "BiNiCrO5", "space_group": "P-1", "property": "Bader charges", "method": {"name": "r²SCAN+U (U = 2.4 eV on Ni and 1 eV on Cr), with Bader's analysis of the density", "program": "our DFT code", "known_error": "In our tests on over 100 crystals, our DFT code's and VASP's mean charges of an element differed by 0.01 e in the median, and by about 0.3 e at most, in perchlorates, where our DFT code's match a calculation with all the electrons."}, "notes": ["Sites are numbered by element in the order of the structure's list, and are given only where an element's atoms differ by 0.05 e or more.", "A Bader charge is not an oxidation state: in a salt it's usually smaller, and in an alloy it also counts how the atoms share the space.", "Our own script averages the atoms' charges, and gives any maximum of the density on a bond between two like atoms of a non-metal or metalloid to those atoms.", "The values leave out spin–orbit coupling.", "The remaining notes are on the crystal's structure and ground state.", "In our tests on oxides, the gap in r²SCAN with a U missed measured ones by 0.5 eV on average, and was about as often too wide as too narrow.", "r²SCAN+U can choose the wrong magnetic order, or give one to a crystal that really has none."], "structure": {"cell": {"a": 5.22, "b": 6.76, "c": 6.804, "alpha": 111.32, "beta": 106.32, "gamma": 96.34}, "sites": [["Bi", "2i", 0.1029, 0.2636, 0.0321], ["Ni", "2i", 0.3312, 0.8593, 0.7372], ["Cr", "2i", 0.34, 0.3119, 0.6095], ["O", "2i", 0.0809, 0.2773, 0.3748], ["O", "2i", 0.2369, 0.1412, 0.7229], ["O", "2i", 0.2692, 0.9961, 0.0524], ["O", "2i", 0.3676, 0.735, 0.4283], ["O", "2i", 0.4136, 0.5835, 0.7948]], "relaxed_in": "r²SCAN+U (U = 2.4 eV on Ni and 1 eV on Cr)", "starting_structure": "a calculated one from the Open Quantum Materials Database"}, "values": {"mean_charges_e": {"Bi": 1.95, "Ni": 1.39, "Cr": 2.1, "O": -1.09}, "charges_of_unlike_sites_e": {"O1": -1.06, "O2": -1.08, "O3": -1.21, "O4": -0.99, "O5": -1.1}, "mean_basin_volumes_Å3": {"Bi": 19.6, "Ni": 8.9, "Cr": 7.7, "O": 13.6}}, "ground_state": {"method": "r²SCAN+U", "program": "our DFT code", "energy_above_hull_meV_per_atom": 50, "magnetic_order": "ferrimagnetic"}, "run_times": {"this_property": ["Our DFT code, r²SCAN+U single point with Bader charges (16 atoms, 210 k-points, spin-polarised): 65 s on 16 vCPUs (AMD EPYC)."]}}